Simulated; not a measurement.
{"formula": "CoBr2", "space_group": "P-3m1", "property": "the electronic and static permittivities, Born charges and optical vibrations at Γ", "method": {"name": "the dielectric response, starting from the crystal as relaxed in r²SCAN+U+rVV10 (U = 2.3 eV on Co)", "program": "our DFT code", "run_in": "r²SCAN+U+rVV10, with HSE06's ε∞", "by_quantity": ["birefringence: HSE06, on the structure from r²SCAN+U+rVV10, of the electrons alone, at long wavelengths; in size", "electronic permittivity: HSE06, on the structure from r²SCAN+U+rVV10", "refractive index: HSE06, on the structure from r²SCAN+U+rVV10, of the electrons alone, at long wavelengths"], "in_general": "Perturbation theory gives the electronic permittivity and, except in most magnets, the Born charges. Where it can't take the ground state's functional, another stands in. Harmonic vibrations give the ions' part. Against measurements, r²SCAN's electronic permittivity was typically 5% off (HSE06's 2%), at worst 31% high or 66% low, and the top frequency 3%. Across 120 crystals, r²SCAN's static permittivity was typically 4% off below 20, and 21% above. Our DFT code gives the electrons' response and force constants. A repeat uses VASP. Our own scripts take slopes where runs give only forces or Berry phases, impose symmetry and sum rules, find the modes, and apply Gonze and Lee's formulas."}, "caution": "Some of these results are doubtful; see the notes after them.", "values": {"electronic_permittivity": "4.05 (in HSE06, on the structure from r²SCAN+U+rVV10)", "static_permittivity": 6.2, "refractive_index": "2.011 (in HSE06, on the structure from r²SCAN+U+rVV10)", "birefringence": "0.208 (in HSE06, on the structure from r²SCAN+U+rVV10)", "lowest_optical_vibration_at_Γ_in_cm⁻¹": "100 (in r²SCAN+U+rVV10)", "highest_vibration_at_Γ_without_the_longitudinal_shift_in_cm⁻¹": "203 (in r²SCAN+U+rVV10)", "highest_vibration_at_Γ_with_the_longitudinal_shift_in_cm⁻¹": 224}, "structure": {"cell": {"a": 3.745, "c": 6.101}, "sites": [["Co", "1a", 0, 0, 0], ["Br", "2d", "1/3", "2/3", 0.2356]], "relaxed_in": "r²SCAN+U+rVV10 (U = 2.3 eV on Co)", "starting_structure": "a calculated one from the Materials Project"}, "notes_on_the_results": {"notes": ["Our DFT code calculated the vibrations at Γ and the Born charges in r²SCAN+U+rVV10, from the forces and the Berry phases with atoms moved, for the relaxed crystal, in its magnetic order. Perturbation theory here doesn't take that functional with spin, so the electronic permittivity is HSE06's, on the same structure. The field's k-mesh was a little too coarse. So the response is corrected by half of the change that PBEsol+U shows from that mesh to a converged one, since HSE06's electronic permittivity changed by about that share in our tests. Uncorrected, its mean is 4.01. In our tests HSE06's electronic permittivity was 5% below the measured one in MnO, and 7 to 25% below PBEsol+U's in four oxides.", "Electronic permittivity ε∞, with the ions held: 4.32 in the plane of a and b and 3.50 along c, with a mean of 4.05. Well below the gap and above the vibrations, the mean gives a refractive index of 2.011, and the birefringence is 0.208, with the lower index for a field along c.", "Born charges in e, as means over directions: Co +2.03 (principal values +1.32, +2.38 and +2.38), Br −1.01 (principal values −1.19, −1.19 and −0.66).", "Static permittivity, with the ions free and the cell held: 7.25 in the plane of a and b and 4.15 along c, with a mean of 6.22. Of the 2.17 that the ions add to the mean, 1.95 comes from the vibration at 173 cm⁻¹ (kinetic energy 73% Co and 27% Br) and 0.22 from that at 203 cm⁻¹ (73% Co and 27% Br). The polar vibrations' mean frequency, weighted by what each adds and taken over inverse squares, is 175 cm⁻¹.", "Optical vibrations at Γ, without the longitudinal shift, in cm⁻¹: 100 (×2), 162, 173* (×2), 203*. Those marked * are infrared-active. The lowest one's kinetic energy is 100% Br, and the highest one's 73% Co and 27% Br. With the field that a long polar wave brings, the highest frequency in any direction is 224 cm⁻¹.", "For comparison, the crystal was relaxed again and calculated wholly in PBEsol, with a U of 3.32 eV on Co, without dispersion forces. Its volume there is 2.1% larger. That gives a mean electronic permittivity of 4.50 and a static one of 6.35, with the lowest vibration at 100 cm⁻¹."], "on_the_method": {"caveats": ["Our DFT code calculated the vibrations at Γ and the Born charges in r²SCAN+U+rVV10, from the forces and the Berry phases with atoms moved, for the relaxed crystal, in its magnetic order. Perturbation theory here doesn't take that functional with spin, so the electronic permittivity is HSE06's, on the same structure. The field's k-mesh was a little too coarse. So the response is corrected by half of the change that PBEsol+U shows from that mesh to a converged one, since HSE06's electronic permittivity changed by about that share in our tests. Uncorrected, its mean is 4.01. In our tests HSE06's electronic permittivity was 5% below the measured one in MnO, and 7 to 25% below PBEsol+U's in four oxides."]}}, "run_times": {"this_calculation": ["Our DFT code, r²SCAN+U+rVV10 finite-difference Γ-point phonons with their ground state (6 atoms, 144 k-points, spin-polarised): 93 s on 16 vCPUs (AMD EPYC).", "Our DFT code, r²SCAN+U+rVV10 single point with Berry-phase polarisation, 4 runs (6 atoms, 192 k-points, spin-polarised): 19 to 65 s each on 4 vCPUs (AMD EPYC), summing to 3.4 min.", "Our DFT code, HSE06 single point (6 atoms, 36 k-points, spin-polarised): 54 s on 16 vCPUs (Intel Xeon).", "Our DFT code, HSE06 DFPT permittivity and Born charges with their ground state (6 atoms, 36 k-points, spin-polarised): 13 min on 16 vCPUs (Intel Xeon).", "Our DFT code, PBEsol+U single point, 7 runs (6 atoms, spin-polarised): from 2 s (50 k-points, light settings) to 13 s (300 k-points) on 4 vCPUs, summing to 35 s.", "Our DFT code, PBEsol+U search for the lowest filling of the orbitals, 3 runs (6 atoms, 36 k-points, spin-polarised, light settings): 1 to 9 s each on 4 vCPUs, summing to 13 s.", "Our DFT code, PBEsol+U single point with band energies, 4 runs (6 atoms, 300 k-points, spin-polarised): from 4 s (bands at 17 k-points) to 12 s (bands at 62 k-points) on 4 vCPUs, summing to 30 s.", "Our DFT code, PBEsol+U DFPT permittivity and Born charges with their ground state (6 atoms, 36 k-points, spin-polarised): 13 s on 4 vCPUs (AMD EPYC).", "Our DFT code, PBEsol+U DFPT permittivity and Born charges with their ground state (6 atoms, 144 k-points, 192-point k-mesh for the field's response in a reduced basis, 1,600-point k-mesh for the sum of the electric susceptibility, spin-polarised): 2.8 min on 16 vCPUs (Intel Xeon).", "Our DFT code, PBEsol+U relaxation, 2 runs (6 atoms, spin-polarised): 33 s (72 k-points, 11 steps) and 43 s (300 k-points, 4 steps) on 4 vCPUs (Intel Xeon).", "Our DFT code, PBEsol+U DFPT Γ-point phonons, permittivity and Born charges with their ground state (6 atoms, 144 k-points, 192-point k-mesh for the field's response in a reduced basis, 1,600-point k-mesh for the sum of the electric susceptibility, spin-polarised): 2.1 min on 16 vCPUs (Intel Xeon).", "Together these used 5.7 vCPU-hours."]}}